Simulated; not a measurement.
{"material": "amorphous SiO₂/largely crystalline HfO₂ with an oxide layer of 75% Ba and 25% Ti", "family": "dipole layers between amorphous silica and largely crystalline hafnia", "design": {"dopant": "Ba", "codopant": "Ti", "share": 25}, "added_cations_1e14_per_cm2": {"Ba": 5.44, "Ti": 1.81}, "method": "Learned potentials made this structure. NEP89 quenched the two films, and PET-MAD relaxed them, and then, with every mass set to 25 u, melted the middle of the stack at 5000 K, held it at 3200 K for 4.5 ps, cooled it to 1400 K in 9 ps and then to 100 K, and relaxed it. r²SCAN at 500 eV (PAW, Γ point, dipole correction) then relaxed it for up to 12 steps, towards 0.12 eV/Å. Atoms tagged 0 stayed where the potentials put them, and those tagged 2 moved as one body. The undoped stacks' and crystalline oxides' values were calculated beforehand in the DFT code, with the same PAW files. A threshold shift is the vacuum step of a blank, which is the same stack with a layer of HfO₂, less this stack's.", "check_against_measurements": "This method missed its check: for six elements, differences between mean shifts were 0.32 V off, where 0.25 was allowed and predicting no change gives 0.44. That supports a large change's direction, and not its size. The other quantities are unchecked. No measured shift was compared for Ba. Measured with Ti alone, in other stacks: about +0.25 V for 1 nm of its oxide (Maeng et al., Applied Physics Letters 96, 082905, 2010).", "limits": "There is no silicon channel, gate metal or fixed charge, and the layer was put at the interface by hand. The potentials have no explicit long-range electrostatics. PET-MAD's energies favour large dipoles more than r²SCAN's do, so it probably exaggerates differences between layers. The slab's free faces can set its gap. The melt's height is fixed by an assumed volume for each oxide, which the added thickness mostly repeats.", "note": "This is one small glass. Its step scatters from glass to glass by 0.6 to 1.2 V, depending on the layer, so only the mean of many is a prediction. A state's shares are as the DFT code divides it among the atoms, and another division would give other shares.", "zero_of_the_shifts": "The blank only adds HfO₂ to HfO₂, which should shift nothing, yet its vacuum step lies 0.26 ± 0.05 V from that of the stack with no layer, for an unknown cause. So the zero of these shifts is unsure by about that much, and those from the blank were mostly more negative than the measured ones.", "threshold_shift_of_all_cells_V": {"mean": -1.033, "standard_error": 0.081, "cells": 127, "mean_from_the_stack_with_no_layer": -0.768}, "r2SCAN": {"vacuum_step_hafnia_less_silica_eV": -0.73, "slab_gap_eV": 3.018, "highest_filled_state_shares": {"O": 0.93, "Si": 0.0, "Hf": 0.04, "Ba": 0.02, "Ti": 0.0}, "lowest_empty_state_shares": {"O": 0.21, "Si": 0.01, "Hf": 0.02, "Ba": 0.01, "Ti": 0.75}, "threshold_shift_V": -0.415, "largest_force_left_eV_per_angstrom": 0.283, "dopants": {"Ba": {"effective_coordination_number": 5.89, "oxygen_bond_angstrom": 2.738, "share_of_its_oxygens_on_Si": 0.42, "share_of_its_oxygens_on_Hf": 0.5}, "Ti": {"effective_coordination_number": 4.16, "oxygen_bond_angstrom": 1.865, "share_of_its_oxygens_on_Si": 0.25, "share_of_its_oxygens_on_Hf": 0.5}}, "Si_O_Si_bridges": 45, "oxygens_on_one_Si": 6, "O_O_bonds": 0}, "structure_from_the_learned_potentials": {"cell_angstrom": [10.5, 10.5, 29.0], "elements": "O O O O O O O O O Si O O Si Si O Si Si Si O O O O O O O Si O O O O O Si O O O O O O O O O O Si Si Si O Si O O O Si O O O Si Si O O Si Si Si O Si O Si Si O O Si O Si Si O Hf O O Hf Hf Hf O O Hf Hf O O O O Hf O O O O Hf Hf Hf Hf Hf O O O O Hf Hf O O O Hf O Hf O O O Hf Hf O O Hf O O Hf O Hf O O O Hf Hf O O O O O O Hf O O O O O O O O O O O O Ba O O O O Ba O O Ba Ti O Ba Ba Ba Ti O", "tags": "011011101101010001010010001001110010000111001101111111010001000001001111211122121221111211221111112221122222122211212222221212211111221222121111111111111111111111", "positions_angstrom": [[2.528, 2.356, 7.662], [2.464, 7.7, 10.957], [9.279, 0.654, 10.152], [9.384, 2.866, 5.389], [2.666, 2.076, 12.149], [9.081, 3.141, 10.358], [9.425, 10.021, 13.361], [5.701, 1.542, 8.047], [4.318, 2.066, 10.285], [2.298, 8.447, 9.565], [9.777, 0.232, 5.659], [0.628, 4.013, 11.646], [1.121, 2.605, 8.436], [8.328, 1.789, 10.752], [4.651, 5.591, 5.119], [5.046, 5.304, 8.274], [5.757, 1.38, 6.434], [9.907, 9.745, 9.682], [10.267, 6.33, 7.475], [8.186, 1.645, 12.362], [6.161, 8.542, 7.777], [0.676, 4.146, 8.279], [4.721, 8.214, 12.937], [8.3, 8.687, 6.107], [2.06, 7.514, 8.26], [2.782, 2.344, 6.043], [4.664, 0.181, 12.117], [6.246, 7.569, 5.334], [6.214, 5.723, 7.242], [9.26, 8.792, 10.895], [1.029, 9.535, 9.714], [9.654, 4.48, 11.039], [2.756, 3.814, 5.355], [6.211, 10.37, 5.96], [6.854, 1.895, 10.202], [10.495, 1.789, 7.594], [9.468, 9.701, 8.113], [2.093, 6.323, 5.95], [4.251, 1.66, 5.821], [5.807, 8.745, 10.473], [1.24, 2.119, 9.966], [4.88, 6.64, 9.214], [6.706, 8.83, 6.28], [8.045, 3.649, 5.976], [5.51, 9.255, 12.013], [7.377, 2.897, 19.619], [3.29, 5.213, 5.938], [8.768, 7.468, 13.135], [0.299, 1.511, 12.499], [3.739, 9.102, 9.042], [4.272, 1.781, 11.9], [5.541, 4.046, 9.181], [7.073, 9.446, 12.493], [8.631, 5.041, 12.116], [1.117, 7.121, 6.989], [9.416, 1.193, 13.296], [1.428, 1.684, 5.394], [7.371, 4.934, 5.147], [9.78, 4.975, 8.241], [1.228, 2.461, 11.551], [6.162, 5.963, 5.636], [6.855, 2.518, 5.999], [9.676, 9.382, 6.542], [8.59, 4.231, 7.415], [10.389, 1.69, 5.963], [5.155, 8.29, 9.063], [3.717, 4.89, 7.468], [0.492, 8.458, 6.297], [8.591, 8.919, 12.394], [9.562, 5.487, 9.771], [5.584, 2.416, 9.378], [8.13, 5.902, 13.401], [3.709, 9.186, 23.881], [0.28, 9.546, 18.529], [0.213, 0.384, 20.244], [3.737, 5.895, 20.1], [1.96, 2.786, 23.45], [1.961, 8.035, 23.448], [0.293, 4.345, 18.341], [7.212, 6.745, 23.817], [7.361, 3.859, 16.242], [3.709, 5.371, 22.35], [5.46, 8.034, 23.449], [3.762, 0.444, 20.117], [2.641, 3.205, 14.729], [2.074, 3.192, 18.094], [8.948, 0.297, 18.258], [0.214, 0.121, 22.35], [0.192, 5.56, 20.16], [9.068, 8.306, 18.249], [0.208, 3.936, 23.874], [5.459, 9.501, 22.061], [3.719, 4.452, 18.449], [5.5, 1.778, 19.704], [5.622, 6.937, 19.76], [2.005, 1.864, 19.773], [7.175, 4.344, 18.243], [5.357, 3.186, 18.107], [0.211, 6.747, 23.817], [3.712, 1.496, 23.823], [1.961, 4.25, 22.059], [7.228, 9.542, 18.35], [3.717, 9.94, 18.14], [8.963, 9.505, 22.057], [1.963, 1.523, 21.869], [8.964, 6.776, 21.863], [8.96, 2.784, 23.443], [0.211, 9.188, 23.875], [9.001, 1.631, 19.721], [7.208, 3.934, 23.87], [5.457, 1.522, 21.863], [7.212, 1.495, 23.814], [8.967, 6.931, 19.727], [1.828, 6.94, 19.773], [5.46, 6.773, 21.865], [5.61, 0.487, 18.154], [5.459, 2.784, 23.444], [8.96, 4.253, 22.056], [8.966, 1.525, 21.861], [0.21, 5.37, 22.348], [1.963, 6.772, 21.865], [7.211, 0.118, 22.348], [0.169, 2.9, 19.809], [3.71, 3.937, 23.876], [0.437, 4.442, 16.149], [7.21, 5.37, 22.348], [3.71, 0.119, 22.354], [8.954, 5.533, 18.161], [7.23, 5.584, 20.182], [5.075, 2.775, 12.83], [1.888, 5.72, 18.198], [7.024, 8.829, 16.555], [1.963, 9.499, 22.057], [8.962, 8.037, 23.445], [7.2, 0.432, 20.24], [3.71, 6.745, 23.82], [0.211, 1.495, 23.82], [5.458, 4.251, 22.054], [2.275, 8.541, 18.697], [7.211, 9.186, 23.874], [0.177, 8.078, 20.05], [3.734, 3.014, 20.009], [5.026, 8.405, 18.539], [7.243, 8.136, 19.89], [0.466, 9.402, 16.57], [9.372, 2.04, 14.684], [5.115, 2.319, 15.492], [2.621, 6.131, 14.231], [3.632, 10.255, 16.221], [1.875, 0.549, 18.284], [8.95, 5.276, 14.655], [9.277, 7.756, 15.871], [9.38, 3.003, 17.527], [6.564, 5.99, 13.612], [5.166, 7.307, 15.758], [2.275, 4.758, 15.404], [5.646, 5.725, 18.151], [1.339, 1.254, 15.939], [2.204, 8.537, 13.243], [4.437, 5.491, 12.248], [9.124, 3.661, 15.76], [3.801, 4.846, 16.443]]}, "structure_after_r2SCAN": {"cell_angstrom": [10.5, 10.5, 29.0], "elements": "O O O O O O O O O Si O O Si Si O Si Si Si O O O O O O O Si O O O O O Si O O O O O O O O O O Si Si Si O Si O O O Si O O O Si Si O O Si Si Si O Si O Si Si O O Si O Si Si O Hf O O Hf Hf Hf O O Hf Hf O O O O Hf O O O O Hf Hf Hf Hf Hf O O O O Hf Hf O O O Hf O Hf O O O Hf Hf O O Hf O O Hf O Hf O O O Hf Hf O O O O O O Hf O O O O O O O O O O O O Ba O O O O Ba O O Ba Ti O Ba Ba Ba Ti O", "tags": "011011101101010001010010001001110010000111001101111111010001000001001111211122121221111211221111112221122222122211212222221212211111221222121111111111111111111111", "positions_angstrom": [[2.528, 2.356, 7.662], [2.536, 7.86, 11.003], [9.282, 0.682, 10.155], [9.384, 2.866, 5.389], [2.721, 2.172, 12.162], [9.052, 3.171, 10.276], [9.46, 10.079, 13.309], [5.701, 1.542, 8.047], [4.248, 2.052, 10.143], [2.313, 8.486, 9.56], [9.777, 0.232, 5.659], [0.572, 3.996, 11.65], [1.121, 2.605, 8.436], [8.329, 1.822, 10.75], [4.651, 5.591, 5.119], [5.046, 5.304, 8.274], [5.757, 1.38, 6.434], [9.939, 9.784, 9.664], [10.267, 6.33, 7.475], [8.32, 1.788, 12.378], [6.161, 8.542, 7.777], [0.676, 4.146, 8.279], [4.953, 8.336, 12.869], [8.3, 8.687, 6.107], [2.06, 7.514, 8.26], [2.782, 2.344, 6.043], [4.643, 0.263, 12.011], [6.246, 7.569, 5.334], [6.214, 5.723, 7.242], [9.319, 8.813, 10.858], [1.059, 9.595, 9.653], [9.617, 4.492, 11.004], [2.756, 3.814, 5.355], [6.211, 10.37, 5.96], [6.831, 1.883, 10.236], [10.495, 1.789, 7.594], [9.468, 9.701, 8.113], [2.093, 6.323, 5.95], [4.251, 1.66, 5.821], [5.839, 8.813, 10.386], [1.273, 2.13, 9.961], [4.863, 6.652, 9.199], [6.706, 8.83, 6.28], [8.045, 3.649, 5.976], [5.603, 9.407, 11.887], [7.946, 3.395, 19.357], [3.29, 5.213, 5.938], [8.546, 7.591, 13.045], [0.435, 1.437, 12.452], [3.74, 9.126, 8.97], [4.303, 1.874, 11.76], [5.566, 4.051, 9.161], [7.15, 9.755, 12.28], [8.546, 5.085, 12.011], [1.117, 7.121, 6.989], [9.545, 1.246, 13.286], [1.428, 1.684, 5.394], [7.371, 4.934, 5.147], [9.78, 4.975, 8.241], [1.264, 2.49, 11.53], [6.162, 5.963, 5.636], [6.855, 2.518, 5.999], [9.676, 9.382, 6.542], [8.59, 4.231, 7.415], [10.389, 1.69, 5.963], [5.138, 8.3, 9.03], [3.717, 4.89, 7.468], [0.492, 8.458, 6.297], [8.595, 9.042, 12.309], [9.586, 5.514, 9.753], [5.591, 2.428, 9.363], [8.177, 5.963, 13.327], [4.378, 9.712, 23.353], [0.948, 10.088, 17.922], [0.878, 0.893, 19.67], [4.358, 6.421, 19.563], [2.629, 3.311, 22.923], [2.63, 8.56, 22.921], [0.873, 4.828, 17.975], [7.881, 7.271, 23.29], [7.894, 4.238, 15.938], [4.378, 5.896, 21.822], [6.13, 8.559, 22.922], [4.396, 0.919, 19.58], [3.086, 4.126, 14.176], [2.714, 3.756, 17.641], [9.604, 0.846, 17.685], [0.883, 0.646, 21.822], [0.865, 6.102, 19.66], [9.765, 8.859, 17.71], [0.877, 4.461, 23.346], [6.128, 10.026, 21.533], [4.428, 4.927, 18.04], [6.149, 2.226, 19.211], [6.274, 7.473, 19.238], [2.657, 2.349, 19.256], [7.866, 4.806, 17.952], [6.031, 3.687, 17.716], [0.88, 7.272, 23.289], [4.381, 2.021, 23.295], [2.63, 4.775, 21.531], [7.924, 10.067, 17.768], [4.354, 10.446, 17.563], [9.632, 10.03, 21.529], [2.632, 2.049, 21.341], [9.633, 7.301, 21.335], [9.629, 3.309, 22.916], [0.88, 9.713, 23.347], [9.636, 2.161, 19.188], [7.877, 4.46, 23.342], [6.126, 2.047, 21.335], [7.881, 2.02, 23.286], [9.635, 7.505, 19.21], [2.474, 7.466, 19.198], [6.129, 7.298, 21.338], [6.249, 0.968, 17.603], [6.128, 3.31, 22.916], [9.629, 4.778, 21.528], [9.635, 2.05, 21.333], [0.879, 5.895, 21.821], [2.632, 7.297, 21.338], [7.88, 0.644, 21.82], [0.856, 3.406, 19.414], [4.38, 4.462, 23.349], [0.871, 4.634, 15.83], [7.879, 5.895, 21.821], [4.38, 0.644, 21.827], [9.605, 6.11, 17.675], [7.916, 6.122, 19.69], [5.209, 2.929, 12.492], [2.4, 6.267, 17.564], [7.709, 9.215, 16.051], [2.632, 10.024, 21.529], [9.631, 8.562, 22.918], [7.873, 0.91, 19.69], [4.379, 7.27, 23.293], [0.88, 2.021, 23.293], [6.127, 4.776, 21.527], [2.896, 9.058, 18.09], [7.88, 9.711, 23.346], [0.861, 8.624, 19.495], [4.377, 3.491, 19.554], [5.598, 8.883, 18.024], [7.899, 8.66, 19.302], [1.092, 9.956, 15.92], [9.674, 2.204, 14.594], [5.751, 3.237, 14.964], [2.722, 6.868, 14.342], [4.183, 10.613, 15.634], [2.54, 1.105, 17.679], [9.369, 5.503, 14.355], [9.978, 8.003, 15.438], [9.734, 3.561, 17.452], [6.647, 5.802, 13.729], [5.677, 7.782, 15.44], [2.695, 5.385, 15.335], [6.313, 6.204, 17.705], [2.077, 1.831, 15.308], [2.552, 9.181, 13.349], [4.224, 5.777, 12.254], [9.588, 3.954, 15.482], [4.432, 5.318, 16.049]]}, "run_times": ["melt and quench of 2 cells with the learned potential PET-MAD, 64 runs (162 atoms): 2,388 to 5,431 s each on 4 vCPUs (AMD EPYC, Intel Xeon).", "r²SCAN relaxation, 127 runs (162 atoms): 102 to 823 s each on 16 vCPUs (AMD EPYC, Intel Xeon).", "HSE06 single point, 4 runs (162 atoms): 502 to 1,070 s each on 16 vCPUs (AMD EPYC, Intel Xeon)."]}